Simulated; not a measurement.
{"formula": "HoRh2", "space_group": "Fd-3m", "property": "Bader charges", "method": {"name": "r²SCAN, with Bader's analysis of the density", "program": "our DFT code", "known_error": "In our tests on ten compounds of lanthanides with 4f in the core, our DFT code's charge on the lanthanide was 0.03 to 0.08 e higher than VASP's, and no other element's differed by more."}, "notes": ["A Bader charge is not an oxidation state: in a salt it's usually smaller, and in an alloy it also counts how the atoms share the space.", "Our own script averages the atoms' charges, and gives any maximum of the density on a bond between two like atoms of a non-metal or metalloid to those atoms.", "Electrons between the atoms, as in an electride, count as an atom's unless the density has a maximum there.", "The remaining notes are on the crystal's structure and ground state.", "Ho is calculated as trivalent, with its 4f electrons held in the core, so their moment and levels are left out. Its PAW file is pslibrary's, regenerated with an added f projector that was set by agreement with VASP."], "values": {"mean_charges_e": {"Ho": 1.55, "Rh": -0.78}, "mean_basin_volumes_Å3": {"Ho": 15.2, "Rh": 18.3}}, "structure": {"origin_choice": 2, "cell": {"a": 7.461}, "sites": [["Ho", "8a", 0.125, 0.125, 0.125], ["Rh", "16d", 0.5, 0.5, 0.5]], "relaxed_in": "r²SCAN", "starting_structure": "a measured one from the Crystallography Open Database"}, "ground_state": {"method": "r²SCAN", "program": "our DFT code", "energy_above_hull_meV_per_atom": 0, "magnetic_order_without_4f_moments": "none"}, "run_times": {"this_property": ["Our DFT code, r²SCAN single point with Bader charges (6 atoms, 1,024 k-points): 8 s on 4 vCPUs (AMD EPYC)."]}}